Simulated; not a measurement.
{"formula": "TlNpO3(TeO3)", "space_group": "P1", "property": "relaxed structure and formation energy", "method": {"name": "r²SCAN", "program": "dft", "known_error": "On compounds of Pa to Cm in our tests, with or without rVV10, it missed over 50 measured formation enthalpies by 0.07 to 0.08 eV per atom and 147 volumes by 2.2% on average."}, "notes": ["A learned potential took the relaxation's first steps, and DFT finished it. No distortion of lower symmetry was looked for, except any that an order of spins or orbitals brings, so the crystal may be unstable against one.", "The values with spin–orbit coupling rest on a further run, with no atom moved. All the others leave it out. With Pa to Cm we haven't tested the coupling's effect on the formation energy against measurement, and it can differ much between functionals and between programs.", "The hull is built from a list of measured and predicted phases of these elements, in the same method. Most of those were relaxed by a learned potential and then loosely by DFT, which in a few left the potential's cell as it was.", "In our tests the cohesive energies of Th to Cm missed by up to 1 eV per atom.", "Without spin–orbit coupling, which lowers free atoms of Tl, Pb, Bi and Po, the cohesive energy is too high.", "A label such as O1 counts that element's sites, in the structure's order.", "The formation energy is relative to hcp Tl, α-Np, trigonal Te and O₂ molecules.", "Our list of phases has no other structure of this formula, so none was compared.", "Neptunium has no stable isotope, so this crystal is radioactive.", "Where empty 5f levels set the gap, that in r²SCAN can be far narrower than a hybrid functional's, and we haven't tested it against measurement.", "With spin–orbit coupling a gap in r²SCAN is usually too narrow, so it needn't be nearer the real one than the gap without."], "values": {"formation_energy_eV_per_atom": -1.772, "energy_above_hull_meV_per_atom": 152, "cohesive_energy_eV_per_atom": 4.63, "band_gap_eV": 1.25, "gap_is_direct": true, "least_direct_gap_eV": 1.25, "density_g_per_cm3": 6.45, "volume_Å3_per_atom": 19.02, "magnetic_order": "none", "formation_energy_with_spin_orbit_eV_per_atom": -1.773, "band_gap_with_spin_orbit_eV": 1.01, "least_direct_gap_with_spin_orbit_eV": 1.03, "dimensions_of_bonding": 3, "is_polar": true, "nearest_neighbours_Å": {"Np–O": 1.81, "Te–O": 1.88, "Tl–O": 2.63}, "neighbours": {"Tl": "6 O at 2.63 to 3.06 Å [1 more O at 3.54 Å]", "Np": "6 O (3 at 1.81 to 1.89 and 3 at 2.20 to 2.34 Å) [NpO₆ octahedron, uneven bonds, angles 71 to 98°]", "Te": "3 O (1 at 1.88, 1 at 1.89 and 1 at 1.92 Å) [TeO₃ trigonal pyramid]", "O1 and O5": "1 Np at 1.81 Å and 1 Tl at 3.05 to 3.06 Å", "O2 and O3": "1 Te at 1.88 to 1.92 Å, 1 Np at 2.20 to 2.34 Å and 1 Tl at 2.77 to 3.00 Å", "O4": "1 Te at 1.89 Å, 1 Np at 2.34 Å and 1 Tl at 2.67 Å", "O6": "1 Np at 1.89 Å and 1 Tl at 2.63 Å"}, "lowest_mixture_of_other_formulas": [{"formula": "Tl2Np3O8(TeO3)2", "space_group": "P-1", "share_of_atoms": 0.778, "formation_energy_eV_per_atom": -2.193, "structure_is_by_analogy": true}, {"formula": "TlTe2O6", "space_group": "C2/m", "share_of_atoms": 0.111, "formation_energy_eV_per_atom": -1.019, "structure_is_by_analogy": true}, {"formula": "Tl2TeO6", "space_group": "P321", "share_of_atoms": 0.111, "formation_energy_eV_per_atom": -0.948, "structure_is_from": "the Materials Project"}], "energy_above_that_mixture_meV_per_atom": 152}, "structure": {"cell": {"a": 5.273, "b": 5.991, "c": 5.976, "alpha": 65.12, "beta": 88.05, "gamma": 89.71}, "sites": [["Tl", "1a", 0, 0, 0], ["Np", "1a", 0.4706, 0.3294, 0.3092], ["Te", "1a", 0.4761, 0.6873, 0.5862], ["O", "1a", 0.239, 0.5066, 0.0885], ["O", "1a", 0.2643, 0.9537, 0.4096], ["O", "1a", 0.2736, 0.4201, 0.5899], ["O", "1a", 0.6639, 0.6786, 0.3144], ["O", "1a", 0.6841, 0.1355, 0.542], ["O", "1a", 0.6705, 0.3084, 0.0499]], "relaxed_in": "r²SCAN", "before_relaxation": {"source": "a calculated one from the Alexandria database", "space_group": "P1", "cell": {"a": 5.783, "b": 5.913, "c": 6.021, "alpha": 62.49, "beta": 89.33, "gamma": 89.39}, "sites": [["Tl", "1a", 0, 0, 0], ["Np", "1a", 0.5003, 0.3309, 0.2994], ["Te", "1a", 0.493, 0.6764, 0.586], ["O", "1a", 0.2939, 0.5428, 0.0549], ["O", "1a", 0.3052, 0.9646, 0.3706], ["O", "1a", 0.3125, 0.3989, 0.5779], ["O", "1a", 0.6853, 0.6584, 0.3299], ["O", "1a", 0.6894, 0.0903, 0.5481], ["O", "1a", 0.6955, 0.3394, 0.0348]]}}, "notes_on_the_results": {"notes": ["Through its 6 O, Tl shares corners with 6 Np and 3 Te. Through its 6 O, Np shares an edge with 1 Te, and corners with 6 Tl and 1 Te. Through its 3 O, Te shares an edge with 1 Np, and corners with 3 Tl and 1 Np.", "No moments survive from a start with parallel spins.", "The band gap is direct, at a point near k = (−0.38, 0.31, 0.56). The conduction bands are as low at the zone-boundary point k = (0.5, 0, 0.5), to within 0.01 eV. Here k is in the reciprocal axes of the conventional cell."]}, "run_times": {"relaxation_and_ground_state": ["The learned potential PET-OMat, first guess at the structure, which DFT may not use (9 atoms): 9 s on 4 vCPUs (AMD EPYC).", "r²SCAN single point, 2 runs (9 atoms): 16 s (36 k-points) and 48 s (4×4×4 k-mesh, spin-polarised) on 4 vCPUs.", "r²SCAN single point (9 atoms, 4×4×4 k-mesh, spin-polarised): 61 s on 16 vCPUs (Intel Xeon).", "r²SCAN relaxation, 3 runs (9 atoms): from 17 s (60 k-points, 2 steps) to 88 s (4×4×4 k-mesh, 17 steps) on 16 vCPUs (Intel Xeon), summing to 2.7 min.", "r²SCAN single point with band energies (9 atoms, 60 k-points, bands at 203 k-points): 34 s on 16 vCPUs (Intel Xeon).", "r²SCAN single point with band energies, 2 runs (9 atoms, 60 k-points): 33 s (bands at 30 k-points) and 42 s (bands at 68 k-points) on 4 vCPUs (Intel Xeon).", "r²SCAN+SOC single point with band energies, 2 runs (9 atoms, 36 k-points): 25 s (bands at 15 k-points) and 5.0 min (with a search for the band edges over many further k-points) on 16 vCPUs (Intel Xeon).", "Together these used 2.8 vCPU-hours."]}}